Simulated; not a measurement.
{"material": "amorphous Sn₅₆Si₂₃In₂₁ oxide", "nominal_atomic_percent": {"In": 7.25, "O": 65.46, "Si": 7.94, "Sn": 19.34}, "how_its_cells_were_made": "The learned potential PET-MAD-S 1.6 cooled 6 melts of about 100 atoms (starting temperature 3100 to 4100 K) at 69 to 89 K/ps, with its pressure corrected to DFT's, to 45% of their starting temperature, and then to 300 K in a few ps. VASP, in r²SCAN+rVV10 without spin, then relaxed each glass's atoms and volume at 0 K. Springs kept the hot anions from pairing. So fast a quench leaves more disorder than a real glass has, and the composition may really crystallise or unmix.", "cell": "Number 3 of 6. One cell's values scatter about the glass's.", "atoms_in_the_cell": {"In": 8, "O": 66, "Si": 8, "Sn": 19}, "structure": {"method": "A learned potential's quench, last relaxed in r²SCAN+rVV10 by our DFT code.", "cubic_cell_side_angstrom": 10.999, "positions_angstrom": {"In": [[8.0, 6.84, 0.34], [4.13, 10.25, 4.0], [0.72, 8.28, 2.96], [5.27, 10.83, 7.35], [1.67, 1.88, 6.71], [1.29, 6.5, 5.58], [0.22, 6.37, 0.3], [5.65, 5.05, 2.13]], "O": [[6.62, 9.22, 0.45], [6.88, 4.29, 7.94], [0.32, 3.56, 6.81], [9.28, 10.34, 0.45], [8.05, 8.75, 4.42], [6.32, 6.76, 6.3], [9.64, 2.5, 1.36], [6.54, 7.09, 1.89], [1.8, 3.0, 2.48], [4.48, 6.57, 8.75], [2.78, 2.3, 0.17], [9.06, 4.82, 6.47], [1.26, 0.01, 5.93], [2.57, 5.12, 4.5], [7.2, 7.2, 9.46], [0.24, 2.97, 9.89], [9.37, 2.14, 6.07], [8.18, 9.82, 9.24], [0.67, 9.01, 7.59], [5.69, 0.57, 9.44], [2.49, 0.79, 8.37], [0.59, 0.82, 1.44], [6.33, 8.98, 7.7], [0.75, 8.48, 5.08], [7.74, 5.97, 4.3], [0.58, 9.25, 1.12], [10.09, 8.09, 10.34], [6.92, 2.88, 5.44], [2.81, 2.35, 5.15], [4.14, 8.21, 0.88], [7.55, 0.93, 1.45], [4.8, 2.0, 7.46], [3.7, 9.42, 7.79], [5.06, 5.86, 0.12], [10.36, 5.71, 9.48], [7.57, 4.82, 10.69], [4.98, 8.8, 5.39], [0.82, 6.15, 7.47], [5.57, 9.11, 2.94], [5.09, 0.5, 5.32], [4.94, 4.53, 5.88], [1.94, 5.32, 10.36], [7.3, 1.0, 7.22], [3.39, 6.71, 6.08], [2.51, 3.5, 8.12], [1.91, 7.93, 9.74], [0.24, 6.27, 3.75], [5.13, 3.42, 9.6], [3.12, 10.5, 10.67], [7.95, 0.44, 4.68], [4.94, 6.27, 3.87], [9.78, 10.02, 5.96], [9.89, 10.29, 3.36], [0.03, 4.66, 1.57], [8.9, 7.86, 7.61], [7.8, 4.36, 2.29], [1.79, 6.85, 1.65], [3.76, 0.68, 2.34], [10.18, 3.88, 4.28], [9.53, 6.83, 1.72], [3.57, 4.73, 1.8], [5.69, 3.11, 1.11], [7.87, 1.95, 10.03], [0.35, 10.43, 9.77], [2.38, 9.56, 3.07], [4.91, 3.26, 3.54]], "Si": [[8.87, 10.08, 4.64], [9.98, 3.64, 5.88], [7.88, 1.59, 5.83], [4.04, 5.6, 5.05], [10.58, 9.58, 10.85], [7.68, 8.48, 8.49], [5.62, 8.44, 1.45], [0.37, 9.72, 6.12]], "Sn": [[2.16, 9.87, 9.05], [7.13, 4.94, 6.01], [2.27, 10.65, 1.39], [4.72, 2.49, 5.37], [7.67, 3.01, 0.79], [3.51, 2.25, 9.3], [7.28, 10.92, 10.63], [6.4, 7.7, 4.36], [3.85, 2.66, 1.94], [9.38, 5.31, 3.12], [5.99, 5.33, 9.46], [1.79, 5.03, 2.64], [3.33, 6.79, 10.67], [0.88, 4.47, 8.75], [4.73, 7.79, 7.17], [0.67, 2.76, 0.78], [10.63, 7.45, 8.44], [9.55, 0.61, 1.94], [6.53, 2.34, 8.59]]}}, "density": {"method": "The volume that VASP's r²SCAN+rVV10 gave after the learned potential's quench.", "known_error": "It was 4% from the measured density (root mean square) in 45 oxide glasses and dense films.", "g_per_cm3": 5.56}, "thermal_conductivity": {"method": "Calculated by the harmonic theory of Allen and Feldman, in r²SCAN+rVV10 without spin, by our plane-wave PAW DFT code. That relaxed the cell's atoms again at its volume, to 0.003 eV/Å, and found its force constants by perturbation theory, at 500 eV and Γ. They were interpolated to 4×4×4 wavevectors, with the long-ranged forces of the Born charges. A mode's diffusivity sums its couplings to the others by the heat flux, and we gave that sum's delta function a Gaussian's standard deviation of 1.2 meV, which is four spacings of the lower half of the modes. The modes have Bose–Einstein statistics, and the structure is frozen at every temperature. Anharmonicity, the long free paths of sound waves, any electrons' heat and a film's interfaces are left out.", "known_error": "It usually reads low, and it failed its check on films. For about 55 bulk oxide glasses at room temperature, it gave a median 0.8 of the measured value, and 0.65 to 1.1 for eight in ten. About a quarter of those were measured as diffusivities, which we multiplied by our own heat capacities. For 19 oxide and nitride films the median was 0.8 too, but that range was 0.5 to 1.6, and it predicted the changes between one laboratory's films no better than assuming none. In–Zn and In–Ga–Zn oxides read 0.45 to 0.75, and no oxide of Hf or Zr could be checked. Other temperatures are nearly unchecked, and the cold values can be much lower still, as Si₃N₄'s was at 100 K.", "at_300_k_w_per_m_k": 0.673, "along_x_y_and_z_at_300_k_w_per_m_k": [0.609, 0.724, 0.684], "by_temperature_w_per_m_k": {"100 K": 0.375, "150 K": 0.494, "200 K": 0.576, "250 K": 0.633, "300 K": 0.673, "400 K": 0.722, "500 K": 0.75, "600 K": 0.767}}, "dielectric_response": {"method": "Perturbation theory in r²SCAN+rVV10 by our DFT code, on a shifted 2×2×2 mesh, with the ions' part from the harmonic modes at Γ. One soft mode can dominate that part in a cell.", "known_error": "These weren't themselves checked against measurements. In 356 oxide cells both constants were a median 2% above those of a method in VASP, whose static constant erred by about 25% against measured oxides. That one was 1.6 to 1.8 times too high for five of nine films with much La or Zr, and only 0.4 to 0.6 of the four highest measured constants, those of Nb₂O₅, SrTa₂O₆, LaLuO₃ and a bismuth borate.", "electronic_dielectric_constant": 3.69, "static_dielectric_constant": 12.0, "mean_born_charges_e": {"In": 3.29, "O": -1.96, "Si": 3.4, "Sn": 3.99}}, "run_times": ["r²SCAN+rVV10 relaxation, perturbation theory with a field and Allen–Feldman sums in our DFT code (101 atoms): 684 s on 16 vCPUs (AMD EPYC)."]}